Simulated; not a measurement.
{"reaction": "Cu(dmap)2 + NH3 → Cu(NH2)(dmap) + Hdmap", "what": "Exchange of dmap in bis(1-dimethylamino-2-propoxo)copper with NH3, in the gas", "ligands": {"dmap": "1-dimethylamino-2-propoxo", "NH2": "amido"}, "about": "Each species is calculated as one uncharged molecule in vacuum, in its lowest form found, whatever its form in a real solid, liquid or vapour. Molecules are chosen to fill series, and some have never been made.", "series": ["Exchange of X in CuX2 with NH3, in the gas", "Exchange of dmap in Cu(dmap)2 with a co-reactant, in the gas"], "method": {"program": "The DFT code, in Gaussian basis sets, with all electrons and scalar relativity (X2C).", "structures": "Shapes, conformers and spins were searched with the learned potential OrbMol-v2. The lowest few of each spin were then relaxed in PBE0-D3(BJ), which also gave the harmonic vibrations. That used x2c-TZVPPall on C and H, and the energies' basis on other atoms.", "energies": "Single points on those structures, each with a search for lower electronic states, in x2c-TZVPPall (quadruple zeta from K on) with added diffuse functions, and with no counterpoise correction. Open shells are unrestricted, and so is a singlet where that lowers it. Each species has the spin that is lowest in ωB97M-V, which is the main method. ωB97M(2) is a double hybrid. Its second-order term can fail badly for a partly filled d shell, above all in the first row.", "thermal_terms": "An ideal gas at 1 bar, of rigid rotors with PBE0-D3(BJ)'s unscaled harmonic vibrations. The entropy of modes under about 100 cm⁻¹ is damped by Grimme's formula. Only one conformer counts, so entropies and free energies of floppy molecules are rough. All the methods share these terms, and the spin–orbit shift.", "charges_and_bond_orders": "Intrinsic charges and spin populations come from the DFT code's own form of intrinsic atomic orbitals, and bond orders are Wiberg–Mayer indices in similar orbitals.", "spin_orbit_coupling": "Only degenerate radicals' first-order lowering is counted, from their PBE0 orbitals, or for a free atom from the DFT code's built-in PBE atom."}, "check_against_measurements": "This reaction counts as unchecked, as the check had too few cases like it. On 30 measured exchange enthalpies (nearly all the mean, per ligand, of replacing all of a centre's halides, methyls or hydrides with HF or water), ωB97M-V is off by a mean of 5 kJ/mol (11%), and passes the marks that were set beforehand.", "check_of_the_search": "Of 139 random reactions that were searched again, with 2.5 times the effort and other random starts, 0 of 263 species and 2 of 32 saddles came out over 4 kJ/mol lower. The largest fall in a barrier was 41 kJ/mol (13%). The reaction enthalpies moved by a mean of 0.1 kJ/mol (0.04%). That leaves out 1 whose repeat hadn't ended.", "products_less_reactants": {"enthalpy_at_298_K_kJ_per_mol": {"ωB97M-V": 109.8, "PBE0-D3(BJ)": 101.4, "r²SCAN-D4": 104.5, "ωB97M(2)": 110.7}, "agreement": "The 4 values agree on its sign. They span 9 kJ/mol, or 8% of ωB97M-V's.", "its_parts_kJ_per_mol": {"ωB97M-V electronic energy": 111.5, "spin–orbit shift": 0.0, "PBE0-D3(BJ) zero-point energy": 0.3, "heating to 298 K": -1.9}, "PBE0-D3(BJ)_entropy_at_298_K_J_per_mol_K": 71, "ωB97M-V_Gibbs_energy_at_1_bar_kJ_per_mol": {"298 K": 89, "500 K": 74, "700 K": 59}, "D3(BJ)_dispersion's_part_of_PBE0's_value_kJ_per_mol": 16.8}, "barrier": {"path": "One step, in the reactant's spin, in which one molecule of the co-reactant binds to the centre, and passes a hydrogen to the leaving ligand's donor atom. No other mechanism was searched, and one may be faster. Any complex of the two reactants isn't calculated here. Where a Lewis acid meets a base such as NH3 or H2O, the barrier from their complex can be higher by 100 kJ/mol or more.", "search": "It's the lowest found in 24 tries with the learned potential OrbMol-v2, refined in PBE0-D3(BJ). Only the potential's own saddle, which lies close by, was followed downhill to both sides.", "check_against_measurements": "This kind of step is unchecked, as the check had no such case. A check on 9 measured activation energies (of β-hydride elimination from alkyls of B, Al and Ga, and of the decay of SiH4, Si2H6 and GeH4) missed its marks, as only 5 gave a saddle in PBE0. With ωB97M-V added for such saddles, 9 of the same cases give one, and ωB97M-V is off by a mean of 10 kJ/mol (6.3%), and most on Si2H6, whose saddle lies under its products. Its changes between like molecules are 83% off, and too few are clear for a verdict.", "notes": ["In enthalpy the saddle lies below the separate products, so parting those takes more than this barrier."], "from_the_separate_reactants_to_the_saddle_without_tunnelling": {"enthalpy_at_298_K_kJ_per_mol": {"ωB97M-V": 40.9, "PBE0-D3(BJ)": 34.3, "r²SCAN-D4": 36.1, "ωB97M(2)": 46.9}, "agreement": "The 4 values agree on its sign. They span 13 kJ/mol, or 31% of ωB97M-V's.", "its_parts_kJ_per_mol": {"ωB97M-V electronic energy": 46.2, "spin–orbit shift": 0.0, "PBE0-D3(BJ) zero-point energy": 0.6, "heating to 298 K": -5.9}, "PBE0-D3(BJ)_entropy_at_298_K_J_per_mol_K": -164, "ωB97M-V_Gibbs_energy_at_1_bar_kJ_per_mol": {"298 K": 90, "500 K": 123, "700 K": 156}, "D3(BJ)_dispersion's_part_of_PBE0's_value_kJ_per_mol": -18.2}, "saddle_in_PBE0-D3(BJ)": {"imaginary_wavenumber_cm⁻¹": 338, "breaking": [{"bond": "N–H", "length_Å": 1.165, "order": 0.58}, {"bond": "Cu–O", "length_Å": 2.549, "order": 0.06}], "forming": [{"bond": "O–H", "length_Å": 1.357, "order": 0.3}, {"bond": "Cu–N", "length_Å": 2.002, "order": 0.31}], "moving_hydrogen's_intrinsic_charge_e": 0.31, "centre's_intrinsic_charge_e": 1.2, "atoms_Å": "Cu 0.000 0.000 0.000; O 1.030 -0.414 -1.504; C 2.339 -0.772 -1.255; C 3.261 -0.276 -2.355; C 2.777 -0.212 0.095; N 1.720 -0.430 1.090; C 1.598 -1.844 1.456; C 1.952 0.357 2.292; H 2.444 -1.874 -1.215; H 2.948 -0.693 -3.312; H 3.207 0.813 -2.425; H 4.300 -0.568 -2.175; H 2.908 0.870 -0.005; H 3.727 -0.645 0.440; H 1.456 -2.445 0.560; H 2.506 -2.185 1.971; H 0.721 -1.967 2.091; H 2.890 0.061 2.779; H 1.132 0.200 2.992; H 2.015 1.415 2.035; O -1.426 -1.064 1.825; C -2.606 -1.446 1.237; C -3.805 -1.281 2.167; C -2.886 -0.658 -0.053; N -1.740 -0.616 -0.971; C -1.467 -1.955 -1.501; C -1.995 0.296 -2.082; H -2.567 -2.517 0.961; H -3.914 -0.232 2.458; H -3.639 -1.863 3.074; H -4.740 -1.614 1.706; H -3.140 0.374 0.205; H -3.754 -1.080 -0.581; H -0.615 -1.896 -2.173; H -2.349 -2.340 -2.028; H -1.223 -2.629 -0.682; H -1.110 0.336 -2.716; H -2.858 -0.035 -2.674; H -2.202 1.295 -1.696; N -0.873 1.274 1.274; H -1.267 0.281 1.741; H -1.619 1.869 0.943; H -0.296 1.822 1.895"}}, "rates": {"method": "Transition-state theory for this one path, with no tunnelling or recrossing, for a free precursor molecule in 100 Pa of the co-reactant. It's capped where the step or its reverse would outrun the collisions of hard spheres 5 Å across. Where the two bind by over about 90 kJ/mol, most of the precursor can be held as their complex, and reacts more slowly than this. It's the forward rate alone, in the high-pressure limit, so a small molecule at a reactor's pressure can be far slower, and a surface far faster. The rates aren't checked against measurements, and an error of 10 kJ/mol changes one 8-fold at 300 °C. The methods share their entropies, whose error can be tenfold too, and isn't in the spread.", "200 °C": {"log10_of_the_rate_per_s": {"ωB97M-V": -3.1, "PBE0-D3(BJ)": -2.4, "r²SCAN-D4": -2.6, "ωB97M(2)": -3.8}, "spread_across_methods_in_powers_of_ten": 1.4, "in_ωB97M-V": {"set_by": "the saddle", "ΔH_kJ_per_mol": 41, "log10_of_the_prefactor_of_exp(−ΔH/RT)_per_s": 1.4}}, "300 °C": {"log10_of_the_rate_per_s": {"ωB97M-V": -2.2, "PBE0-D3(BJ)": -1.6, "r²SCAN-D4": -1.8, "ωB97M(2)": -2.8}, "spread_across_methods_in_powers_of_ten": 1.1, "in_ωB97M-V": {"set_by": "the saddle", "ΔH_kJ_per_mol": 42, "log10_of_the_prefactor_of_exp(−ΔH/RT)_per_s": 1.6}}, "400 °C": {"log10_of_the_rate_per_s": {"ωB97M-V": -1.6, "PBE0-D3(BJ)": -1.1, "r²SCAN-D4": -1.2, "ωB97M(2)": -2.1}, "spread_across_methods_in_powers_of_ten": 1.0, "in_ωB97M-V": {"set_by": "the saddle", "ΔH_kJ_per_mol": 43, "log10_of_the_prefactor_of_exp(−ΔH/RT)_per_s": 1.7}}}, "species": [{"species": "Cu(dmap)2", "name": "bis(1-dimethylamino-2-propoxo)copper", "formula": "C10H24CuN2O2", "spin": "doublet", "⟨S²⟩_in_ωB97M-V": 0.753, "starts_relaxed": {"by the learned potential": 32, "by DFT, until clearly higher": 1}, "in_PBE0-D3(BJ)": {"bonds_to_the_centre": [{"ligand": "dmap", "count": 2, "binds": "by 2 of its 2 possible donor atoms", "distances_Å": {"Cu–O": 1.863, "Cu–N": 2.061}, "sum_of_those_bonds'_orders": 0.64, "ligand's_intrinsic_charge_e": -0.59}], "angles_degrees": {"N–Cu–N": [179], "N–Cu–O": [87, 93], "O–Cu–O": [177]}, "centre's_charge_e": {"intrinsic": 1.18, "Bader": 1.1}, "centre's_intrinsic_spin_population": 0.64, "dipole_moment_D": 0.18, "highest_filled_level_eV": -5.54, "orbital_gap_eV": 4.61, "zero_point_energy_kJ_per_mol": 907.8, "entropy_at_298_K_J_per_mol_K": 567, "strongest_harmonic_infrared_bands_[cm⁻¹,km/mol]": [[969, 114], [1180, 213], [2880, 194], [3009, 298], [3113, 124]], "atoms_Å": "Cu 0.000 0.000 0.000; O 1.089 0.201 -1.498; C 2.439 0.094 -1.224; C 3.267 0.861 -2.239; C 2.713 0.617 0.184; N 1.729 0.058 1.119; C 2.037 -1.323 1.481; C 1.585 0.864 2.326; H 2.770 -0.963 -1.265; H 3.070 0.477 -3.240; H 2.990 1.918 -2.222; H 4.339 0.773 -2.040; H 2.570 1.701 0.174; H 3.737 0.407 0.525; H 2.135 -1.930 0.582; H 2.976 -1.377 2.047; H 1.222 -1.716 2.087; H 2.507 0.851 2.921; H 0.755 0.470 2.911; H 1.357 1.893 2.051; O -1.080 -0.304 1.487; C -2.394 -0.594 1.172; C -3.328 -0.207 2.305; C -2.783 0.143 -0.107; N -1.731 -0.031 -1.116; C -1.792 -1.343 -1.753; C -1.756 1.013 -2.134; H -2.529 -1.680 0.995; H -3.245 0.864 2.506; H -3.046 -0.743 3.212; H -4.370 -0.444 2.074; H -2.837 1.210 0.123; H -3.758 -0.175 -0.501; H -0.931 -1.454 -2.411; H -2.717 -1.451 -2.336; H -1.763 -2.127 -0.997; H -0.880 0.901 -2.771; H -2.672 0.954 -2.736; H -1.712 1.990 -1.654"}}, {"species": "NH3", "name": "ammonia", "formula": "H3N", "smiles": "N", "spin": "singlet"}, {"species": "Cu(NH2)(dmap)", "name": "amido(1-dimethylamino-2-propoxo)copper", "formula": "C5H14CuN2O", "spin": "doublet", "⟨S²⟩_in_ωB97M-V": 0.756, "starts_relaxed": {"by the learned potential": 32, "by DFT, until clearly higher": 1}, "in_PBE0-D3(BJ)": {"bonds_to_the_centre": [{"ligand": "NH2", "count": 1, "distances_Å": {"Cu–N": 1.791}, "bond_order": 0.73, "relaxed_force_constant_N_per_m": 321, "ligand's_intrinsic_charge_e": -0.52}, {"ligand": "dmap", "count": 1, "binds": "by 2 of its 2 possible donor atoms", "distances_Å": {"Cu–O": 1.832, "Cu–N": 2.046}, "sum_of_those_bonds'_orders": 0.66, "ligand's_intrinsic_charge_e": -0.57}], "angles_degrees": {"N–Cu–N": [126], "N–Cu–O": [87, 147]}, "centre's_charge_e": {"intrinsic": 1.1, "Bader": 1.0}, "centre's_intrinsic_spin_population": 0.57, "dipole_moment_D": 4.99, "highest_filled_level_eV": -6.09, "orbital_gap_eV": 4.1, "zero_point_energy_kJ_per_mol": 519.0, "entropy_at_298_K_J_per_mol_K": 451, "strongest_harmonic_infrared_bands_[cm⁻¹,km/mol]": [[425, 122], [677, 150], [1180, 100], [2884, 100], [3015, 100]], "atoms_Å": "Cu 0.000 0.000 0.000; N -1.786 0.129 -0.025; H -2.318 0.695 -0.668; H -2.425 -0.459 0.487; O 1.569 0.570 0.754; C 2.715 0.078 0.161; C 3.841 -0.055 1.171; C 2.407 -1.276 -0.471; N 1.139 -1.188 -1.216; C 0.557 -2.505 -1.451; C 1.315 -0.485 -2.486; H 3.072 0.757 -0.639; H 3.543 -0.734 1.973; H 4.759 -0.430 0.709; H 4.049 0.919 1.613; H 3.210 -1.641 -1.126; H 2.257 -2.001 0.333; H 1.216 -3.121 -2.076; H -0.405 -2.393 -1.949; H 0.401 -3.010 -0.499; H 1.724 0.507 -2.308; H 0.350 -0.385 -2.982; H 1.998 -1.037 -3.144"}}, {"species": "Hdmap", "name": "1-dimethylamino-2-propanol", "formula": "C5H13NO", "smiles": "C[C@H](O)CN(C)C", "spin": "singlet"}], "run_times": ["search over shapes, conformers and spins, with the learned potential OrbMol-v2, 4 runs (4 to 39 atoms): 11 to 366 s each on 4 vCPUs (AMD EPYC).", "PBE0-D3(BJ) relaxations and vibrations, in the DFT code (39 atoms): 515 s on 16 vCPUs (AMD EPYC).", "single points in four functionals, with PBE0's charges and bond orders, in the DFT code, 2 runs (39 to 43 atoms): 255 to 336 s each on 16 vCPUs (AMD EPYC).", "PBE0-D3(BJ) relaxations and vibrations, in the DFT code (4 atoms): 7 s on 4 vCPUs (AMD EPYC).", "single points in four functionals, with PBE0's charges and bond orders, in the DFT code (4 atoms): 15 s on 4 vCPUs (AMD EPYC).", "PBE0-D3(BJ) relaxations and vibrations, in the DFT code, 2 runs (20 to 23 atoms): 37 to 332 s each on 8 vCPUs (AMD EPYC).", "single points in four functionals, with PBE0's charges and bond orders, in the DFT code, 2 runs (20 to 23 atoms): 79 to 273 s each on 8 vCPUs (AMD EPYC).", "search for the saddle point, with the learned potential OrbMol-v2 (43 atoms): 2,079 s on 4 vCPUs (AMD EPYC).", "PBE0-D3(BJ) saddle search and vibrations, in the DFT code (43 atoms): 744 s on 16 vCPUs (AMD EPYC)."]}